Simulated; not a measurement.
{"series": "Cu adatoms on Co(0001), with a quarter monolayer of an adsorbate", "what_changes": "the adsorbate", "about": "These values are gathered from the members' own records, and the series may have further members that aren't given here. A pair of members is compared in the methods that have both. The methods disagree on it if two put it in opposite orders, each by more than any stated margin, and it's otherwise too close to tell if one is within that margin. Signs are counted likewise. A percentage is null where the mean size is within the margin. Agreement between methods doesn't show that they're right.", "quantities": [{"quantity": "barrier for hopping, in the easiest direction, in eV", "methods_and_checks": [{"for": ["none"], "about": "Plane-wave PAW in the DFT code. Sites and paths were searched on a learned potential that was corrected to each member's first method, and were converged in every semilocal one, while any hybrid's values are single points. A barrier for hopping is the highest saddle on the lowest route that was found from the adatom's lowest site to a copy of it, less that site's energy. On flat faces, mostly of metals, r²SCAN+rVV10's barriers have a median error of 26% against 87 measurements, which misses our mark of 20%."}, {"for": ["C", "N", "S", "I"], "about": "Plane-wave PAW in the DFT code. Sites and paths were searched on a learned potential that was corrected to each member's first method, and were converged in every semilocal one, while any hybrid's values are single points. A barrier for hopping is the highest saddle on the lowest route that was found from the adatom's lowest site to a copy of it, less that site's energy. On flat faces, mostly of metals, r²SCAN+rVV10's barriers have a median error of 26% against 87 measurements, which misses our mark of 20%. No strained, capped, alloyed or partly covered metal was among them."}], "members": [{"member": "none", "RPBE": 0.06, "r²SCAN+rVV10": 0.064}, {"member": "C", "RPBE": 0.464, "r²SCAN+rVV10": 0.685}, {"member": "N", "RPBE": 0.117, "r²SCAN+rVV10": 0.165}, {"member": "S", "RPBE": 0.514, "r²SCAN+rVV10": 0.648}, {"member": "I", "note": "Its own record lists a doubt.", "RPBE": 0.362, "r²SCAN+rVV10": 0.466}], "agreement": {"margin": 0.02, "r²SCAN+rVV10 against RPBE": {"on_each_member's_sign": {"agree": 5, "disagree": 0}, "on_each_pair's_order": {"agree": 9, "disagree": 1}, "mean_difference": 0.102, "mean_absolute_difference_as_percent_of_the_mean_size": 33.7, "mean_absolute_difference_in_changes_between_members_as_percent_of_their_mean_size": 41.4}}}, {"quantity": "adsorption energy, in eV", "methods_and_checks": ["Plane-wave PAW in the DFT code. Sites and paths were searched on a learned potential that was corrected to each member's first method, and were converged in every semilocal one, while any hybrid's values are single points. An adsorption energy is from the clean slab and the free atom, and is negative where the atom binds. Against 26 measured adsorption energies of metal atoms, nearly all on metals, r²SCAN+rVV10's median error is 26% (0.53 eV; always guessing the measured median gives 15%), and it binds too strongly in 21. That misses our mark of 10%."], "members": [{"member": "none", "RPBE": -2.517, "r²SCAN+rVV10": -3.377}, {"member": "C", "RPBE": -2.799, "r²SCAN+rVV10": -4.137}, {"member": "N", "RPBE": -2.254, "r²SCAN+rVV10": -3.254}, {"member": "O", "note": "Its own record lists a doubt.", "RPBE": -2.107, "r²SCAN+rVV10": -3.131}, {"member": "S", "RPBE": -2.713, "r²SCAN+rVV10": -3.89}, {"member": "Cl", "note": "Its own record lists a doubt, and the adatom is only metastable on the surface. A rearranged structure has an adsorption energy of -2.38 eV in RPBE.", "RPBE": -2.233, "r²SCAN+rVV10": -3.015}, {"member": "I", "note": "Its own record lists a doubt.", "RPBE": -2.474, "r²SCAN+rVV10": -3.501}], "agreement": {"margin": 0.02, "r²SCAN+rVV10 against RPBE": {"on_each_member's_sign": {"agree": 7, "disagree": 0}, "on_each_pair's_order": {"agree": 19, "disagree": 2}, "mean_difference": -1.03, "mean_absolute_difference_as_percent_of_the_mean_size": 42.2, "mean_absolute_difference_in_changes_between_members_as_percent_of_their_mean_size": 70.6}}}]}